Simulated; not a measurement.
{"series": "Ions by the loss of F from RuFₙ(OH), in the gas", "what_changes": "the number of F ligands, n", "about": "These values are gathered from the members' own records, and the series may have further members that aren't given here. A pair of members is compared in the methods that have both. The methods disagree on it if two put it in opposite orders, each by more than any stated margin, and it's otherwise too close to tell if one is within that margin. Signs are counted likewise. A percentage is null where the mean size is within the margin. Agreement between methods doesn't show that they're right.", "quantities": [{"quantity": "the threshold at 0 K of dissociative attachment, with the electron on what is lost, in eV", "methods_and_checks": ["A threshold is the least energy that an electron has to bring for the parts at rest, with no barrier or resonance calculated, and a negative one means that the step gives out energy. Single points in PySCF, in a triple-zeta basis with diffuse functions (quadruple zeta for CCSD(T)), on ωB97X-D3(BJ) structures, with a shared spin–orbit shift and, unless the value is vertical, zero-point energy. A member may never have been made. Each ion has the lowest form that any start reached. Other isomers weren't searched for, and may lie lower. Thresholds of attachment aren't checked against measurements."], "members": [{"member": "e⁻ + RuF(OH) → Ru(OH) + F⁻", "ωB97M-V": 1.7, "PBE0-D3(BJ)": 1.86, "r²SCAN-D4": 2.02, "B2GP-PLYP-D3(BJ)": 1.77, "CCSD(T)": 1.92}, {"member": "e⁻ + RuF2(OH) → RuF(OH) + F⁻", "ωB97M-V": 0.18, "PBE0-D3(BJ)": 0.28, "r²SCAN-D4": 0.56, "B2GP-PLYP-D3(BJ)": 0.11, "CCSD(T)": 0.14}, {"member": "e⁻ + RuF3(OH) → RuF2(OH) + F⁻", "note": "The singlet of RuF3(OH) lies too close to its quintet to be sure of its spin.", "ωB97M-V": -0.03, "PBE0-D3(BJ)": 0.25, "r²SCAN-D4": 0.65, "B2GP-PLYP-D3(BJ)": 0.11, "CCSD(T)": 0.16}], "agreement": {"margin": 0.05, "all methods": {"on_each_member's_sign": {"agree": 2, "disagree": 0, "too_close_to_tell": 1}, "on_each_pair's_order": {"agree": 2, "disagree": 1}}, "PBE0-D3(BJ) against ωB97M-V": {"on_each_member's_sign": {"agree": 2, "disagree": 0, "too_close_to_tell": 1}, "on_each_pair's_order": {"agree": 2, "disagree": 0, "too_close_to_tell": 1}, "mean_difference": 0.18, "mean_absolute_difference_as_percent_of_the_mean_size": 28.3, "mean_absolute_difference_in_changes_between_members_as_percent_of_their_mean_size": 10.4}, "r²SCAN-D4 against ωB97M-V": {"on_each_member's_sign": {"agree": 2, "disagree": 0, "too_close_to_tell": 1}, "on_each_pair's_order": {"agree": 2, "disagree": 1}, "mean_difference": 0.46, "mean_absolute_difference_as_percent_of_the_mean_size": 72.3, "mean_absolute_difference_in_changes_between_members_as_percent_of_their_mean_size": 20.8}, "B2GP-PLYP-D3(BJ) against ωB97M-V": {"on_each_member's_sign": {"agree": 2, "disagree": 0, "too_close_to_tell": 1}, "on_each_pair's_order": {"agree": 2, "disagree": 0, "too_close_to_tell": 1}, "mean_difference": 0.0467, "mean_absolute_difference_as_percent_of_the_mean_size": 14.7, "mean_absolute_difference_in_changes_between_members_as_percent_of_their_mean_size": 12.1}, "CCSD(T) against ωB97M-V": {"on_each_member's_sign": {"agree": 2, "disagree": 0, "too_close_to_tell": 1}, "on_each_pair's_order": {"agree": 2, "disagree": 0, "too_close_to_tell": 1}, "mean_difference": 0.123, "mean_absolute_difference_as_percent_of_the_mean_size": 23.6, "mean_absolute_difference_in_changes_between_members_as_percent_of_their_mean_size": 15.0}}}, {"quantity": "the threshold at 0 K of dissociative ionisation, in eV", "methods_and_checks": ["A threshold is the least energy that an electron has to bring for the parts at rest, with no barrier or resonance calculated, and a negative one means that the step gives out energy. Single points in PySCF, in a triple-zeta basis with diffuse functions (quadruple zeta for CCSD(T)), on ωB97X-D3(BJ) structures, with a shared spin–orbit shift and, unless the value is vertical, zero-point energy. A member may never have been made. Each ion has the lowest form that any start reached. Other isomers weren't searched for, and may lie lower. The check that follows covers only the members that are marked as within it. On 16 measured thresholds of dissociative ionisation (of halomethanes, three hydrides and three carbonyls), ωB97M-V is off by a mean of 0.25 eV (2.1%), which passes the limit of 3% that was set beforehand, as do its trends."], "members": [{"member": "e⁻ + RuF(OH) → Ru(OH)⁺ + F + 2 e⁻", "ωB97M-V": 12.72, "PBE0-D3(BJ)": 12.7, "r²SCAN-D4": 12.93, "B2GP-PLYP-D3(BJ)": 12.74, "CCSD(T)": 12.86}, {"member": "e⁻ + RuF2(OH) → RuF(OH)⁺ + F + 2 e⁻", "note": "The doublet of RuF(OH)⁺ lies too close to its quartet to be sure of its spin.", "ωB97M-V": 12.98, "PBE0-D3(BJ)": 12.92, "r²SCAN-D4": 13.08, "B2GP-PLYP-D3(BJ)": 12.94, "CCSD(T)": 13.05}, {"member": "e⁻ + RuF3(OH) → RuF2(OH)⁺ + F + 2 e⁻", "note": "The singlet of RuF3(OH) lies too close to its quintet to be sure of its spin.", "ωB97M-V": 13.11, "PBE0-D3(BJ)": 13.15, "r²SCAN-D4": 13.37, "B2GP-PLYP-D3(BJ)": 13.1, "CCSD(T)": 13.25}], "agreement": {"margin": 0.05, "all methods": {"on_each_member's_sign": {"agree": 3, "disagree": 0}, "on_each_pair's_order": {"agree": 3, "disagree": 0}}, "PBE0-D3(BJ) against ωB97M-V": {"on_each_member's_sign": {"agree": 3, "disagree": 0}, "on_each_pair's_order": {"agree": 3, "disagree": 0}, "mean_difference": -0.0133, "mean_absolute_difference_as_percent_of_the_mean_size": 0.3, "mean_absolute_difference_in_changes_between_members_as_percent_of_their_mean_size": 25.6}, "r²SCAN-D4 against ωB97M-V": {"on_each_member's_sign": {"agree": 3, "disagree": 0}, "on_each_pair's_order": {"agree": 3, "disagree": 0}, "mean_difference": 0.19, "mean_absolute_difference_as_percent_of_the_mean_size": 1.5, "mean_absolute_difference_in_changes_between_members_as_percent_of_their_mean_size": 41.0}, "B2GP-PLYP-D3(BJ) against ωB97M-V": {"on_each_member's_sign": {"agree": 3, "disagree": 0}, "on_each_pair's_order": {"agree": 3, "disagree": 0}, "mean_difference": -0.01, "mean_absolute_difference_as_percent_of_the_mean_size": 0.2, "mean_absolute_difference_in_changes_between_members_as_percent_of_their_mean_size": 15.4}, "CCSD(T) against ωB97M-V": {"on_each_member's_sign": {"agree": 3, "disagree": 0}, "on_each_pair's_order": {"agree": 3, "disagree": 0}, "mean_difference": 0.117, "mean_absolute_difference_as_percent_of_the_mean_size": 0.9, "mean_absolute_difference_in_changes_between_members_as_percent_of_their_mean_size": 17.9}}}, {"quantity": "the threshold at 0 K of dissociative attachment, with the electron on what remains, in eV", "methods_and_checks": ["A threshold is the least energy that an electron has to bring for the parts at rest, with no barrier or resonance calculated, and a negative one means that the step gives out energy. Single points in PySCF, in a triple-zeta basis with diffuse functions (quadruple zeta for CCSD(T)), on ωB97X-D3(BJ) structures, with a shared spin–orbit shift and, unless the value is vertical, zero-point energy. A member may never have been made. Each ion has the lowest form that any start reached. Other isomers weren't searched for, and may lie lower. Thresholds of attachment aren't checked against measurements."], "members": [{"member": "e⁻ + RuF(OH) → Ru(OH)⁻ + F", "note": "The triplet of Ru(OH)⁻ lies too close to its quintet to be sure of its spin.", "ωB97M-V": 4.2, "PBE0-D3(BJ)": 4.18, "r²SCAN-D4": 4.26, "B2GP-PLYP-D3(BJ)": 4.14, "CCSD(T)": 4.03}, {"member": "e⁻ + RuF2(OH) → RuF(OH)⁻ + F", "note": "In r²SCAN-D4, RuF(OH)⁻ slid away from the electronic state that it started in.", "ωB97M-V": 1.74, "PBE0-D3(BJ)": 1.91, "r²SCAN-D4": 2.18, "B2GP-PLYP-D3(BJ)": 1.69, "CCSD(T)": 1.67}, {"member": "e⁻ + RuF3(OH) → RuF2(OH)⁻ + F", "note": "The singlet of RuF3(OH) lies too close to its quintet to be sure of its spin. The triplet of RuF2(OH)⁻ lies too close to its quintet to be sure of its spin.", "ωB97M-V": 0.89, "PBE0-D3(BJ)": 1.24, "r²SCAN-D4": 1.8, "B2GP-PLYP-D3(BJ)": 1.05, "CCSD(T)": 0.98}], "agreement": {"margin": 0.05, "all methods": {"on_each_member's_sign": {"agree": 3, "disagree": 0}, "on_each_pair's_order": {"agree": 3, "disagree": 0}}, "PBE0-D3(BJ) against ωB97M-V": {"on_each_member's_sign": {"agree": 3, "disagree": 0}, "on_each_pair's_order": {"agree": 3, "disagree": 0}, "mean_difference": 0.167, "mean_absolute_difference_as_percent_of_the_mean_size": 7.9, "mean_absolute_difference_in_changes_between_members_as_percent_of_their_mean_size": 11.2}, "r²SCAN-D4 against ωB97M-V": {"on_each_member's_sign": {"agree": 3, "disagree": 0}, "on_each_pair's_order": {"agree": 3, "disagree": 0}, "mean_difference": 0.47, "mean_absolute_difference_as_percent_of_the_mean_size": 20.6, "mean_absolute_difference_in_changes_between_members_as_percent_of_their_mean_size": 25.7}, "B2GP-PLYP-D3(BJ) against ωB97M-V": {"on_each_member's_sign": {"agree": 3, "disagree": 0}, "on_each_pair's_order": {"agree": 3, "disagree": 0}, "mean_difference": 0.0167, "mean_absolute_difference_as_percent_of_the_mean_size": 4.0, "mean_absolute_difference_in_changes_between_members_as_percent_of_their_mean_size": 6.6}, "CCSD(T) against ωB97M-V": {"on_each_member's_sign": {"agree": 3, "disagree": 0}, "on_each_pair's_order": {"agree": 3, "disagree": 0}, "mean_difference": -0.05, "mean_absolute_difference_as_percent_of_the_mean_size": 4.8, "mean_absolute_difference_in_changes_between_members_as_percent_of_their_mean_size": 7.9}}}]}